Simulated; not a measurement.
{"formula": "Na4InSbO6", "space_group": "C2", "property": "Mössbauer parameters", "of": {"nucleus": "121Sb"}, "method": {"name": "r²SCAN", "program": "dft", "known_error": "In our tests its isomer shifts missed 16 measured ones by 0.5 mm/s on average, and its quadrupole couplings missed 83 measured ones of various elements, three of them Sb's, by 10% in the median."}, "notes": ["The parameters are for atoms at rest. Velocities are for the γ ray of 37.13 keV. The coupling is eQVzz, for the ground level's tabulated quadrupole moment Q of −543 mb (Stone, IAEA, INDC(NDS)-0833, 2021).", "The isomer shift is against InSb, from the density at the nucleus by a straight line that is fitted to the measured shifts of 16 sites. In our tests that line put InSb itself at +0.47 mm/s, and not at zero. How well it ranks similar crystals hasn't been tested.", "Spin–orbit coupling is left out, which can move the gradients at and beside In and Sb. In our tests it moved some heavy elements' by next to nothing, and Bi's in Bi₂Se₃ by over half.", "The remaining notes are on the crystal's structure and ground state.", "The gap in r²SCAN is typically 20 to 30% too narrow, by our tests."], "values": {"sites": {"Sb": {"isomer_shift_mm_per_s": 7.52, "quadrupole_coupling_mm_per_s": 0.91, "Vzz_1e21_V_per_m2": -2.08, "asymmetry": 0.66, "Vzz_axis": "at 18° to its shortest bond (to O)"}}}, "structure": {"cell": {"a": 5.573, "b": 9.623, "c": 5.735, "beta": 109.36}, "sites": [["Na", "2a", 0, 0, 0], ["Na", "2a", 0, 0.318, 0], ["Na", "2a", 0, 0.6585, 0], ["Na", "2b", 0, 0.1592, 0.5], ["In", "2b", 0, 0.8264, 0.5], ["Sb", "2b", 0, 0.4918, 0.5], ["O", "4c", 0.205, 0.6475, 0.7132], ["O", "4c", 0.2263, 0.4816, 0.2902], ["O", "4c", 0.2379, 0.3484, 0.714]], "relaxed_in": "r²SCAN", "starting_structure": "a guess, made by putting other elements into another crystal's structure, and relaxing or resizing it with learned potentials"}, "ground_state": {"method": "r²SCAN", "program": "dft", "energy_above_hull_meV_per_atom": 0, "magnetic_order": "none"}, "notes_on_the_results": {"notes": ["By Löwdin's projections, Sb's valence shell holds 1.01 s and 1.85 p electrons, of which the p orbital along the axis of Vzz holds 0.61 electrons, and the two across it 0.62 each on average. These counts move charge from anions to cations, so they compare only between sites with like neighbours, and to about 0.03 electron. In our tests an imbalance of under 0.2 electron followed the gradient poorly. In a few test crystals an s electron was worth about −19 mm/s of shift, and a p electron +1."]}, "run_times": {"this_property": ["r²SCAN single point with electric field gradients (12 atoms, 256 k-points): 37 s on 4 vCPUs (Intel Xeon).", "r²SCAN single point (12 atoms, 256 k-points): 53 s on 4 vCPUs (Intel Xeon).", "Together these used 6.0 vCPU-minutes."]}}